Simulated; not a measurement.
{"formula": "Tl4ZnCl6", "space_group": "Cc", "property": "orbital make-up of the electronic states", "method": {"name": "r²SCAN+rVV10, with Löwdin's projections of the states", "program": "our DFT code", "known_error": "In our tests on 61 crystals, our DFT code and VASP agreed within 0.05 eV on a centre and 1 point on a share nine times in ten, but another choice of orbitals often changes a share by 10 to 60% of itself, and typically moves a centre by 0.1 eV, or by 0.3 for an early metal's d and 0.7 for a metal's p."}, "notes": ["Our DFT code projects the states on free atoms' orbitals, made orthogonal by Löwdin's method, and our own script averages over energy, so counts and shares are approximate.", "A shell's centre is the mean energy of the middle 80% of its filled states, over all its element's atoms, and its marks are the means around their 10% and 90% points. Its count includes its share of the bonds, so a formally empty shell has one too.", "In our tests against measurement (in arXiv:1505.05245 and arXiv:2007.11150), r²SCAN put the d states of Zn and Cd 1.6 to 3.2 eV too high.", "Energies are from the valence-band top, and states are counted down to −17 eV. A shell may have gaps between its marks, so its centre is a mean and needn't be a level. Weight in a distant band can pull a mark far out, and the centre too.", "The shares of the highest filled and the lowest empty state are means over any states that are degenerate with them. Those within 0.3 eV can differ, since a flatter band nearby can outweigh that state.", "The rest of the states lies in shells that aren't named, such as most elements' outer s, or in no orbital, as between the atoms. Most metals' empty p shells aren't projected on, so their neighbours' counts and shares take in part of that weight.", "These states are calculated without spin–orbit coupling, which would split Tl 6p.", "The remaining notes are on the crystal's structure and ground state.", "Without spin–orbit coupling, the gap in r²SCAN+rVV10 of a halide of Tl or Pb is typically about 10% too narrow.", "With spin–orbit coupling a gap in r²SCAN+rVV10 is usually too narrow, so it needn't be nearer the real one than the gap without."], "caution": "The crystal's structure or ground state is in some doubt; see the notes after the results.", "structure": {"cell": {"a": 16.603, "b": 6.412, "c": 12.339, "beta": 106.72}, "sites": [["Tl", "4a", 0, 0.0814, 0], ["Tl", "4a", 0.0582, 0.3896, 0.329], ["Tl", "4a", 0.1891, 0.1604, 0.7283], ["Tl", "4a", 0.3185, 0.2822, 0.1686], ["Zn", "4a", 0.3047, 0.1968, 0.4893], ["Cl", "4a", 0.0129, 0.1673, 0.7554], ["Cl", "4a", 0.1858, 0.0179, 0.472], ["Cl", "4a", 0.1222, 0.4221, 0.1169], ["Cl", "4a", 0.2809, 0.5108, 0.404], ["Cl", "4a", 0.3944, 0.0149, 0.4203], ["Cl", "4a", 0.3711, 0.2509, 0.6741]], "relaxed_in": "r²SCAN+rVV10", "starting_structure": "a calculated one from the Alexandria database"}, "values": {"filled_shells": {"Tl 6s": {"electrons_per_atom": 1.9, "centre_eV": -3.13, "lower_mark_eV": -4.8, "upper_mark_eV": -0.4}, "Tl 6p": {"electrons_per_atom": 0.8, "centre_eV": null, "lower_mark_eV": null, "upper_mark_eV": -1.0}, "Zn 3d": {"electrons_per_atom": 10.0, "centre_eV": -5.69, "lower_mark_eV": -5.9, "upper_mark_eV": -4.1}, "Cl 3p": {"electrons_per_atom": 5.5, "centre_eV": -1.85, "lower_mark_eV": -4.2, "upper_mark_eV": -0.6}}, "shares_within_0.3_eV_of_the_valence_band_top_percent": {"Cl 3p": 64, "Tl 6s": 31, "Tl 6p": 4, "the rest": 1}, "shares_within_0.3_eV_of_the_conduction_band_bottom_percent": {"Tl 6p": 78, "Cl 3p": 7, "Tl 6s": 2, "the rest": 14}, "shares_of_the_highest_filled_state_percent": {"Cl 3p": 60, "Tl 6s": 36, "Tl 6p": 3, "the rest": 1}, "shares_of_the_lowest_empty_state_percent": {"Tl 6p": 77, "Cl 3p": 6, "Tl 6s": 2, "the rest": 15}}, "ground_state": {"method": "r²SCAN+rVV10", "program": "our DFT code", "energy_above_hull_meV_per_atom": 40, "magnetic_order": "none"}, "notes_on_the_results": {"notes": ["Part of Tl 6p lies far down, among the s bands, which pull its lower mark down to −14.3 eV, and can pull its centre too, which comes out at −4.52 eV, so neither is given as a value.", "The remaining notes are on the crystal's structure and ground state.", "The crystal's relaxation moved far from the starting structure."]}, "run_times": {"this_property": ["Our DFT code, r²SCAN+rVV10 single point with density of states (22 atoms, 75 k-points, 500-point k-mesh for the density of states): 4.3 min on 16 vCPUs (Intel Xeon)."]}}